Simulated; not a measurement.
{"formula": "Fr4HgBi2", "space_group": "R-3m", "property": "Bader charges", "method": {"name": "r²SCAN+rVV10, with Bader's analysis of the density", "program": "our DFT code", "known_error": "In our tests on over 100 crystals, our DFT code's and VASP's mean charges of an element differed by 0.01 e in the median, and by about 0.3 e at most, in perchlorates, where our DFT code's match a calculation with all the electrons."}, "notes": ["A Bader charge is not an oxidation state: in a salt it's usually smaller, and in an alloy it also counts how the atoms share the space.", "Our own script averages the atoms' charges, and gives any maximum of the density on a bond between two like atoms of a non-metal or metalloid to those atoms.", "The values leave out spin–orbit coupling.", "The remaining notes are on the crystal's structure and ground state.", "Nearly all the compounds of Fr from which the hull is built are copies of like elements' compounds, so a missing competing phase is likelier than usual.", "The ground state's two gaps alone don't show whether spin–orbit coupling has inverted the bands.", "Without spin–orbit coupling, the gap in r²SCAN+rVV10 of a compound of Pb, Bi or Po can be far wider than the real one, as it is in PbTe and Bi₂Te₃.", "With spin–orbit coupling a gap in r²SCAN+rVV10 is usually too narrow, unless the bands are inverted, so it needn't be nearer the real one than the gap without."], "structure": {"cell": {"a": 6.604, "c": 32.062}, "sites": [["Fr", "6c", 0, 0, 0.207], ["Fr", "6c", 0, 0, 0.3726], ["Hg", "3a", 0, 0, 0], ["Bi", "6c", 0, 0, 0.0857]], "relaxed_in": "r²SCAN+rVV10", "starting_structure": "a guess, made by putting other elements into another crystal's structure, with its cell estimated from like compounds, by learned potentials and a fit to DFT's volumes"}, "values": {"mean_charges_e": {"Fr": 0.67, "Hg": -0.47, "Bi": -1.1}, "mean_basin_volumes_Å3": {"Fr": 52.5, "Hg": 40.8, "Bi": 66.0}}, "ground_state": {"method": "r²SCAN+rVV10", "program": "our DFT code", "energy_above_hull_meV_per_atom": 0, "magnetic_order": "none"}, "notes_on_the_results": {"notes": ["The basins leave out 5% of the cell, where the density is under 0.001 electrons per bohr³."]}, "run_times": {"this_property": ["Our DFT code, r²SCAN+rVV10 single point with Bader charges (7 atoms, 108 k-points): 48 s on 4 vCPUs (Intel Xeon)."]}}